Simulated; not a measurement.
{"formula": "In4Bi", "space_group": "Cmce", "property": "optical response and colour of a metal", "method": {"name": "r²SCAN+rVV10", "program": "dft", "known_error": "In our tests on 21 metals, its reflectance near 633 nm missed the measured one by 4 percentage points in the median, but by 19 to 28 in copper, TiN and AuAl₂, and in an earlier test by 38 in VN."}, "notes": ["The spectrum is that of independent particles, without local fields or spin–orbit coupling. The free electrons' damping isn't calculated, but taken as 0.1 eV. The transitions between bands are smeared by 0.1 eV, and their lifetimes, which would smooth peaks and dips, are left out.", "A reflectance is a flat surface's at normal incidence, and the colour is that of its mirror reflection in daylight. They and ε are means over polarisations. The film is free-standing and has that mean ε, and the sunlight is AM1.5G. The sphere is far smaller than the wavelength, and a value for a range is a mean over photon energy.", "The lowest plasmon is taken as the first energy at which ε₁ rises through zero with an ε₂ under 2, or under 5 if that zero is sharp. The strongest peak of energy loss can lie far higher. Over 8 eV ε₁ often grazes zero, so the plasmon can be many eV wide, and another zero could have counted. Its energy hasn't been tested against measurement."], "caution": "The crystal's structure or ground state is in some doubt; see the notes after the results.", "structure": {"cell": {"a": 14.518, "b": 6.354, "c": 6.256}, "sites": [["In", "16g", 0.1514, 0.1756, 0.3281], ["Bi", "4a", 0, 0, 0]], "relaxed_in": "r²SCAN+rVV10", "starting_structure": "a calculated one from the Alexandria database"}, "values": {"unscreened_plasma_energy_of_free_electrons_eV": 6.22, "least_unscreened_plasma_energy_over_polarisations_eV": 5.79, "polarisation_of_plasmon_and_onset": "along a", "lowest_plasmon_eV": 11.31, "interband_onset_eV": null, "reflectance_percent": {"450 nm": 78, "550 nm": 78, "633 nm": 81, "650 nm": 81}, "permittivity_at_633_nm": {"ε1": -29, "ε2": 22}, "interband_ε2": {"0.5 eV": 97, "0.75 eV": 75, "1 eV": 89, "1.25 eV": 66, "1.5 eV": 43, "2 eV": 21, "3 eV": 9.5, "5 eV": 2.3}, "plasmonic_quality_−ε1/ε2_at_633_nm": 1.3, "colour_CIELAB": {"L*": 91, "a*": 1, "b*": 0, "C*": 1}, "sunlight_absorbed_by_an_opaque_piece_percent": 20, "daylight_through_a_10_nm_film_percent": 16, "width_of_hyperbolic_range_eV": 0.0, "absorption_of_a_small_sphere_in_water_um2_per_um3": {"400 to 700 nm": 8.1, "700 to 1350 nm": 1.8}, "mean_interband_ε2_from_800_to_2500_nm": 73}, "ground_state": {"method": "r²SCAN+rVV10", "program": "dft", "energy_above_hull_meV_per_atom": 37, "magnetic_order": "none"}, "notes_on_the_results": {"notes": ["The free electrons' plasma energy is 6.22 eV (6.6 along a, 5.8 along b and 6.2 along c). The plasmon is given for light polarised along a, where the crystal conducts best. With the transitions between bands, the lowest plasmon lies at 11.31 eV, where that polarisation's ε₁ rises through zero and ε₂, with the free electrons' part, is 0.23.", "For light polarised along a, the ε₂ of the transitions between bands is already over 1 at 0.3 eV, the lowest energy that is looked at, so no onset is given. A clear window, in which it stays under 1 just above the plasmon, is looked for only where the plasmon lies under 5 eV.", "At 633 nm, depending on the polarisation, it reflects 85% along a, 78% along b and 79% along c, a contrast of 7 points.", "The absorption of a small sphere of it in water has no strong, clear peak between 0.5 and 5 eV, but rises to 133 μm² per μm³ by 5 eV. The sphere's plasmon needs ε₁ near −3.5 and a small ε₂.", "The remaining notes are on the crystal's structure and ground state.", "The crystal's relaxation moved far from the starting structure."]}, "run_times": {"this_property": ["r²SCAN+rVV10 single point with independent-particle optics (10 atoms, 200 k-points, 100-point k-mesh for the optics, 149 bands, k·p interpolation between the k-points): 2.9 min on 4 vCPUs (Intel Xeon)."]}}